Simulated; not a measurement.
{"title": "Infrared bands before and after a step. First ligand exchange, on hydroxylated α-Al₂O₃(0001), with 15.3 bridging OH per nm²: HfCl₄ binds at O–H and loses Cl as HCl", "sort": "first ligand exchange", "process": "Steps of this sort occur in a precursor's half-cycle of atomic layer deposition. These molecules and this surface are one of many combinations that were calculated for comparison, and need not be a working process.", "equation": "O–H* + HfCl₄ → O–HfCl₃* + HCl", "notation": "A star marks what is bound to the surface.", "surface": "hydroxylated α-Al₂O₃(0001), with 15.3 bridging OH per nm²", "molecules": ["HfCl₄, hafnium tetrachloride", "HCl, hydrogen chloride"], "series": [{"series": "on several surfaces: HfCl₄ binds at X–H and loses Cl as HCl", "what_changes": "the surface", "here": "hydroxylated α-Al₂O₃(0001), with 15.3 bridging OH per nm²"}, {"series": "on hydroxylated α-Al₂O₃(0001), with 15.3 bridging OH per nm²: MCl₄ binds at O–H and loses Cl as HCl", "what_changes": "the central atom M", "here": "Hf"}, {"series": "on hydroxylated α-Al₂O₃(0001), with 15.3 bridging OH per nm²: HfL₄ binds at O–H and loses L as HL", "what_changes": "the ligand L", "here": "Cl"}, {"series": "on hydroxylated α-Al₂O₃(0001), with 15.3 bridging OH per nm²: HfCl₄ loses one Cl after another, the first as it arrives from the gas", "what_changes": "the number of ligands already lost", "here": 0}], "method": {"structures": "The slab was cut from the bulk crystal, with 4 Al–O₃–Al layers, of which the lowest is held. Each outer Al was replaced by three H. Its back is bare and relaxed. The cell has r²SCAN+rVV10's own lattice constants. A learned potential (or in a few steps a rule) proposed the step's product, and r²SCAN+rVV10 in our DFT code relaxed it and the surface before the step. Lower forms may exist. The periodic cell is 12.58 by 12.58 Å at 120°, with about 10 Å of vacuum along z. For this record each method relaxed all but the 35 held atoms again, in that same cell, by our quasi-Newton optimiser on VASP's forces, to 0.015 eV/Å unless a doubt says otherwise.", "dft": "Plane-wave PAW DFT in VASP 6.6.1, with a cutoff of 520 eV, the Γ point alone, Gaussian smearing of 0.01 eV, a dipole correction, and no spin unless a note says so. A value is r²SCAN+rVV10's unless it names another method.", "vibrations": "Each method's force constants are from central differences of its forces, at ±0.03 Å, or ±0.015 Å for an H on C, N, O, F or another H. Only the atoms whose positions are listed move: the added and the reacting groups, some other groups whose bond to H the step stretches, shortens or turns, and some of the atoms that hold them. The others are held in place, and atoms that a translation of the slab relates share their constants.", "bands": "A band gathers nearby modes with one assignment, and gives their summed intensity and their mean wavenumber, weighted by the intensities of r²SCAN+rVV10's modes. Another method's modes, and those with every moving H replaced by D, are matched by overlap, and left out where that is poor. Modes under 300 cm⁻¹ aren't given, nor the slab's own, nor most that are dark because like groups move out of phase. A band's coupling is the kinetic energy that the held neighbours would have as free masses, as a share of its own. It's stated from 4%, where the band is less sure, and the band is left out from 8%, or from 30% for a ligand's own motion. Some that are given still lie among the slab's own phonons, and would mix with them.", "assignments": "Our code makes the assignments, by each bond's share of the potential energy and the bends' kinetic energies. Shares are rough for bends, and for bonds in a ring or a bridge, so a name with a share under half is unsure too. “On” lists a group's bonded neighbours, and a dash says nothing of a bond's order. Symmetric and antisymmetric compare a bridge's bonds to like atoms, and otherwise the like bonds of the atom that is named first. A skeletal bend changes the directions of the named atom's bonds to heavy atoms. Its share is scaled down above 1100 cm⁻¹, where such motion is mostly recoil. A group is called hydrogen-bonded if its H points towards a C, N, O or F within 2.2 Å, and weakly so within 2.6 Å. Those limits are 2.3 and 2.9 Å for a heavier chalcogen or halogen, and 1.8 and 2.05 Å for a hydride. A force constant is the Cartesian one between the bond's two atoms, along the bond, and not a valence one.", "intensities": "An intensity is the usual double-harmonic one, per mole of cells, for only the named directions of the field. The normal one is from the slope of the whole cell's dipole, so it includes the slab's screening, and is that for a field in the vacuum. That slope is found from the forces in fields of ±0.1 V/Å in PBEsol, and otherwise from the displacements. The in-plane one sums both directions, from PBEsol's Born charges by perturbation theory, with no dipole correction. These are rough on so few k-points, and what their sum misses zero by is taken off the slab's own heavy atoms. ", "anharmonicity": "“With anharmonicity” is an estimate for stretches of H, which takes each bond as a Morse oscillator whose exponent is from DFT's forces at ±0.06 Å, with one exponent for all of a carbon's H. It's rough for hydrogen-bonded groups."}, "known_errors": ["Against 27 measured bands of groups on oxides and nitrides, mostly as powders or films, r²SCAN+rVV10's wavenumbers (with anharmonicity for stretches of H, and otherwise harmonic) are a median 1.5% off, or 27 cm⁻¹, with 11 too high. 25 are within 6%, and the worst is 9% off. Of 24 differences of 20 cm⁻¹ or more between like bands, 19 have the right sign, and their median error is 60%. 2 more measured bands couldn't be matched with a calculated one. 1 hadn't finished, and couldn't turn the verdict. That missed our marks, which were a median of 2.5%, nine in ten within 6%, four signs in five, and differences to 50%.", "Intensities weren't checked on surfaces. In 21 measured bands of 8 small gases, r²SCAN+rVV10's are a median 18% off, and lie between 0.7 and 1.6 times the measured ones, which are themselves unsure by 10 to 20%.", "On 10 structures, letting one more shell of atoms move moved the bands above 1200 cm⁻¹ by a median of under 0.1% (at most 0.9%), and moved or split the lower ones by a median 0.7% (at most 7.4%). The former's intensities of over 10 km/mol changed by a median of under 1% (at most 87%).", "On 10 structures, a cutoff of 800 eV with finer grids (or on a metal a finer k-mesh and semicore shells) moved the bands above 1200 cm⁻¹ by a median 0.4% (at most 0.9%), and moved or split the lower ones by a median 0.2% (at most 2.1%). The former's intensities of over 10 km/mol changed by a median 3% (at most 25%).", "Wavenumbers are unscaled, and are for this one structure at rest, with its periodic images moving in phase. Overtones, Fermi resonances, line widths, temperature, other conformers and sites, and coupling to groups that are held are all left out."], "before_the_step": {"moving_atoms": "H₆O₆", "modes_given": "14 of 36", "bands": [{"assignment": "O–H stretch of OH on two Al", "at": "O121 O124", "modes": 2, "harmonic_per_cm": {"r²SCAN+rVV10": 3865, "rev-vdW-DF2": 3732, "PBEsol": 3757}, "with_anharmonicity_per_cm": 3678, "harmonic_with_D_per_cm": 2813, "bond_Å": {"r²SCAN+rVV10": 0.957, "rev-vdW-DF2": 0.968, "PBEsol": 0.968}, "force_constant_eV_per_Å2": 51.1}, {"assignment": "O–H stretch of OH on two Al", "at": "O113 O114", "modes": 2, "harmonic_per_cm": {"r²SCAN+rVV10": 3806, "rev-vdW-DF2": 3672, "PBEsol": 3674}, "with_anharmonicity_per_cm": 3619, "harmonic_with_D_per_cm": 2769, "bond_Å": {"r²SCAN+rVV10": 0.961, "rev-vdW-DF2": 0.972, "PBEsol": 0.973}, "force_constant_eV_per_Å2": 49.2}, {"assignment": "O–H stretch of hydrogen-bonded OH on two Al", "at": "O128 O133", "modes": 2, "harmonic_per_cm": {"r²SCAN+rVV10": 3583, "rev-vdW-DF2": 3428, "PBEsol": 3402}, "with_anharmonicity_per_cm": 3374, "harmonic_with_D_per_cm": 2608, "normal_intensity_km_per_mol": {"r²SCAN+rVV10": 0.5, "rev-vdW-DF2": 0.4, "PBEsol": 0.4}, "bond_Å": {"r²SCAN+rVV10": 0.973, "rev-vdW-DF2": 0.986, "PBEsol": 0.989}, "force_constant_eV_per_Å2": 43.7, "hydrogen_bond": "2.08 Å from H to O"}, {"assignment": "bend of OH on two Al", "at": "O113 O114 O128 O133", "modes": 6, "harmonic_per_cm": {"r²SCAN+rVV10": 921, "rev-vdW-DF2": 905, "PBEsol": 900}, "range_per_cm": [887, 971], "by_field_per_cm": {"normal": 934, "in_plane": 921}, "harmonic_with_D_per_cm": 694}, {"assignment": "bend of OH on two Al", "at": "O121 O124", "coupling_percent": 6, "modes": 1, "harmonic_per_cm": {"r²SCAN+rVV10": 811, "rev-vdW-DF2": 794, "PBEsol": 782}, "harmonic_with_D_per_cm": 641, "normal_intensity_km_per_mol": {"r²SCAN+rVV10": 0.0, "rev-vdW-DF2": 0.0, "PBEsol": 0.0}}, {"assignment": "bend of OH on two Al", "at": "O114 O121 O124", "coupling_percent": 6, "modes": 1, "harmonic_per_cm": {"r²SCAN+rVV10": 763, "rev-vdW-DF2": 747, "PBEsol": 736}, "harmonic_with_D_per_cm": 607, "normal_intensity_km_per_mol": {"r²SCAN+rVV10": 2.2, "rev-vdW-DF2": 2.9, "PBEsol": 4.5}}], "strongest_left_out_for_their_coupling": ["Al–O stretch of OH on two Al", "bend of OH on two Al", "skeletal bend at OH on two Al", "symmetric Al–O stretch of OH on two Al"], "agreement": "rev-vdW-DF2's wavenumbers lie a mean 2.9% below r²SCAN+rVV10's, and it agrees on the order of 4 of 4 pairs of bands 20 to 200 cm⁻¹ apart. PBEsol's wavenumbers lie a mean 3.5% below r²SCAN+rVV10's, and it agrees on the order of 4 of 4 pairs of bands 20 to 200 cm⁻¹ apart.", "positions_Å": "O113 2.45 2.00 11.35; O114 1.55 6.67 11.35; O121 0.62 4.21 11.31; O124 4.21 7.32 11.31; O128 3.17 4.65 11.37; O133 -1.32 6.21 11.37; H134 2.85 1.71 12.18; H135 1.95 6.38 12.18; H141 0.79 4.47 12.22; H144 4.38 7.58 12.22; H149 -0.57 6.82 11.39; H151 3.92 5.27 11.39"}, "after_the_step": {"moving_atoms": "Al₄HfH₅O₆Cl₃", "modes_given": "17 of 57", "bands": [{"assignment": "O–H stretch of weakly hydrogen-bonded OH on two Al", "at": "O113 O124", "modes": 2, "harmonic_per_cm": {"r²SCAN+rVV10": 3732, "rev-vdW-DF2": 3580, "PBEsol": 3553}, "range_per_cm": [3728, 3738], "with_anharmonicity_per_cm": 3529, "harmonic_with_D_per_cm": 2717, "bond_Å": {"r²SCAN+rVV10": 0.964, "rev-vdW-DF2": 0.976, "PBEsol": 0.978}, "force_constant_eV_per_Å2": 47.7, "hydrogen_bond": "2.33 Å from H to Cl"}, {"assignment": "O–H stretch of hydrogen-bonded OH on two Al", "at": "O133", "modes": 1, "harmonic_per_cm": {"r²SCAN+rVV10": 3708, "rev-vdW-DF2": 3559, "PBEsol": 3522}, "with_anharmonicity_per_cm": 3498, "harmonic_with_D_per_cm": 2701, "bond_Å": {"r²SCAN+rVV10": 0.964, "rev-vdW-DF2": 0.976, "PBEsol": 0.979}, "force_constant_eV_per_Å2": 47.2, "hydrogen_bond": "2.24 Å from H to Cl"}, {"assignment": "O–H stretch of hydrogen-bonded OH on two Al and Hf", "at": "O114 O128", "modes": 2, "harmonic_per_cm": {"r²SCAN+rVV10": 3385, "rev-vdW-DF2": 3209, "PBEsol": 3170}, "range_per_cm": [3372, 3401], "with_anharmonicity_per_cm": 3158, "harmonic_with_D_per_cm": 2464, "bond_Å": {"r²SCAN+rVV10": 0.986, "rev-vdW-DF2": 1.0, "PBEsol": 1.004}, "force_constant_eV_per_Å2": 38.9, "hydrogen_bond": "2.03 Å from H to O"}, {"assignment": "bend of OH on two Al and Hf", "at": "O114 O128", "modes": 2, "harmonic_per_cm": {"r²SCAN+rVV10": 1106, "rev-vdW-DF2": 1098, "PBEsol": 1090}, "range_per_cm": [1101, 1111], "harmonic_with_D_per_cm": 825}, {"assignment": "bend of OH on two Al", "at": "O113 O133", "modes": 2, "harmonic_per_cm": {"r²SCAN+rVV10": 934, "rev-vdW-DF2": 920, "PBEsol": 917}, "range_per_cm": [931, 940], "by_field_per_cm": {"normal": 938, "in_plane": 933}}, {"assignment": "bend of OH on two Al and Hf", "at": "O114 O128", "share_percent": 77, "modes": 2, "harmonic_per_cm": {"r²SCAN+rVV10": 869, "rev-vdW-DF2": 841, "PBEsol": 827}, "range_per_cm": [846, 878], "by_field_per_cm": {"normal": 847, "in_plane": 869}, "harmonic_with_D_per_cm": 680}, {"assignment": "bend of OH on two Al", "at": "O124", "share_percent": 64, "mixed_with": "bend of OH on two Al and Hf (22%)", "modes": 1, "harmonic_per_cm": {"r²SCAN+rVV10": 852, "rev-vdW-DF2": 828, "PBEsol": 814}}, {"assignment": "Hf–O stretch of O on two Al and Hf", "at": "O121", "share_percent": 48, "mixed_with": "Al–O stretch of O on two Al and Hf (38%)", "modes": 1, "harmonic_per_cm": {"r²SCAN+rVV10": 763, "rev-vdW-DF2": 738, "PBEsol": 740}, "harmonic_with_D_per_cm": 759, "normal_intensity_km_per_mol": {"r²SCAN+rVV10": 120, "rev-vdW-DF2": 110, "PBEsol": 100}, "bond_Å": {"r²SCAN+rVV10": 1.979, "rev-vdW-DF2": 1.99, "PBEsol": 1.979}, "force_constant_eV_per_Å2": 14.5}, {"assignment": "Al–O stretch of OH on two Al", "at": "O113 O124 O133", "coupling_percent": 7, "modes": 3, "harmonic_per_cm": {"r²SCAN+rVV10": 699, "rev-vdW-DF2": 683, "PBEsol": 679}, "range_per_cm": [690, 710], "by_field_per_cm": {"normal": 704, "in_plane": 699}, "bond_Å": {"r²SCAN+rVV10": 1.8, "rev-vdW-DF2": 1.811, "PBEsol": 1.81}, "force_constant_eV_per_Å2": 11.9}, {"assignment": "antisymmetric Hf–Cl stretch of Cl on Hf", "at": "Cl158 Cl159", "share_percent": 76, "coupling_percent": 19, "modes": 1, "harmonic_per_cm": {"r²SCAN+rVV10": 306, "rev-vdW-DF2": 300, "PBEsol": 303}, "normal_intensity_km_per_mol": {"r²SCAN+rVV10": 1.7, "rev-vdW-DF2": 4.9, "PBEsol": 4.5}, "bond_Å": {"r²SCAN+rVV10": 2.407, "rev-vdW-DF2": 2.416, "PBEsol": 2.404}, "force_constant_eV_per_Å2": 9.1}], "strongest_left_out_for_their_coupling": ["Al–O stretch of OH on two Al", "Al–O stretch of OH on two Al and Hf", "symmetric Al–O stretch of OH on two Al and Hf", "bend of OH on two Al", "skeletal bend at Al on six O", "symmetric Al–O stretch of O on two Al and Hf"], "agreement": "rev-vdW-DF2's wavenumbers lie a mean 2.9% below r²SCAN+rVV10's, and it agrees on the order of 10 of 10 pairs of bands 20 to 200 cm⁻¹ apart. PBEsol's wavenumbers lie a mean 3.6% below r²SCAN+rVV10's, and it agrees on the order of 10 of 10 pairs of bands 20 to 200 cm⁻¹ apart."}, "difference_spectrum": {"about": "r²SCAN+rVV10's harmonic spectrum of the moving groups alone, after the step less before, for a field along the normal, with Gaussian lines 20 cm⁻¹ wide at half height. These are its largest peaks above 1040 cm⁻¹ that come from the bands given, each as the km/mol of one line of the same height. A band that only shifts makes a loss beside a gain, though one of the two can be too low or too weak to be listed. Gases aren't included. Nor are any groups that were held, whose intensities can change by as much or more, as an adsorbate screens or turns them.", "peaks": [{"per_cm": 3865, "mostly": "O–H stretch of OH on two Al"}, {"per_cm": 3806, "mostly": "O–H stretch of OH on two Al"}, {"per_cm": 3734, "mostly": "O–H stretch of weakly hydrogen-bonded OH on two Al"}, {"per_cm": 3401, "mostly": "O–H stretch of hydrogen-bonded OH on two Al and Hf"}, {"per_cm": 3372, "mostly": "O–H stretch of hydrogen-bonded OH on two Al and Hf"}, {"per_cm": 1108, "mostly": "bend of OH on two Al and Hf"}], "held_groups": "By PBEsol's forces in fields of ±0.1 V/Å, and with each bond as a local mode, the held bonds' stretches' summed normal intensity goes from 89 to 102 km/mol for 15 O–H."}, "run_times": ["r²SCAN+rVV10 relaxation in VASP, after a rough warm-up in PBEsol, 2 runs (154 to 157 atoms): 2,614 to 4,842 s each on 32 vCPUs (AMD EPYC).", "r²SCAN+rVV10 force constants and dipole derivatives by finite differences in VASP, after a rough warm-up in PBEsol, 9 runs (154 to 157 atoms): 2,465 to 7,242 s each on 32 vCPUs (AMD EPYC).", "rev-vdW-DF2 relaxation in VASP, after a rough warm-up in PBEsol, 2 runs (154 to 157 atoms): 1,733 to 4,863 s each on 16 vCPUs (AMD EPYC).", "rev-vdW-DF2 force constants and dipole derivatives by finite differences in VASP, after a rough warm-up in PBEsol, 7 runs (154 to 157 atoms): 1,138 to 8,803 s each on 16 vCPUs (AMD EPYC).", "PBEsol relaxation in VASP, after a rough warm-up in PBEsol, 2 runs (154 to 157 atoms): 1,087 to 1,367 s each on 16 vCPUs (AMD EPYC, Intel Xeon).", "PBEsol force constants and dipole derivatives by finite differences in VASP, after a rough warm-up in PBEsol, 7 runs (154 to 157 atoms): 1,126 to 4,865 s each on 16 vCPUs (AMD EPYC).", "PBEsol Born charges by perturbation theory in VASP, after a rough warm-up in PBEsol, 2 runs (154 to 157 atoms): 4,507 to 21,705 s each on 16 vCPUs (AMD EPYC).", "PBEsol forces in two fields along the normal in VASP, after a rough warm-up in PBEsol, 2 runs (154 to 157 atoms): 427 to 464 s each on 16 vCPUs (AMD EPYC)."]}